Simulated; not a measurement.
{"material": "Two layers of MoSe₂, parallel, under a vertical pressure of 1 GPa", "series": ["Two layers of MoSe₂, parallel: the vertical pressure changes"], "method": "Plane-wave PAW DFT in VASP, with static nuclei and a dipole correction, for a free-standing stack. It's relaxed in r²SCAN+rVV10 at 380 eV and 12×12 k-points, and again in each of rev-vdW-DF2, optB86b-vdW and LDA, on that method's own lattice. The lattice is the lone layer's. HSE06-D3(BJ) gives single points on the r²SCAN+rVV10 structures, at 350 eV and 9×9 k-points. Levels are generalised Kohn–Sham ones, on the mesh and the lines of symmetry, or for HSE06 on its mesh and at the main method's edges and valleys. Spin–orbit coupling is left out unless it's named, and starts with spin were tried in r²SCAN+rVV10. Each layer's type of structure is assumed, and it may never have been made in that form. The whole upper layer is shifted along the cell's long diagonal, and at each shift only its mean place in the plane is held. Each stacking keeps its symmetry, which in the hollows is threefold. Barriers and stresses are read from a Fourier series through those energies and slopes. The pressure is a constant force on the outermost atoms, whose work the energies include. Real bilayers switch by moving their walls, so the barrier gives no coercive field. The FFT grids are set by hand, so that compared runs share them, and VASP warns wherever one is under its accurate size.", "definitions": "In the eclipsed stacking the facing anions lie over each other, and the hollow ones are a third and two thirds of the cell's long diagonal from it. A stacking's letters are its planes' sites from the bottom, with capitals for the anions and a space between layers. Two layers are parallel if the sites run the same way from the first plane of each to its second. The binding energy is against the layers alone on the same lattice, per area of one interface, and a spacing is between the facing planes of atoms. The potential's step is the electrostatic potential in the vacuum above less that below, and so is positive where the dipole points up. An electron's vacuum level is that much higher below than above. The polarisation is the dipole per area, which is ε₀ times the step. The moved electrons are those that cross the middle of a gap as the layers are put together.", "known_errors": ["Against measurements, r²SCAN+rVV10's mean absolute error, as a share of their mean, is 16% for the steps of BN's and four dichalcogenides' parallel stacks of 2 to 6 layers (chiefly Wang et al., arXiv:2108.07659, and Cao et al., arXiv:2407.20303; 14 values, mostly too low; 18% in changes between like cases, with 13 of 16 the right way; mark met); 2.8% for a BN bilayer's steps up to 1.7 GPa (arXiv:2609.30491; 5 values, mostly too high; 13% in changes between like cases, with 10 of 10 the right way; mark met); 6% for the splittings at K between the layers of WSe₂ (2 values; 36% in changes between like cases, with 1 of 1 the right way; mark met); 7% for bilayers' shear modes (10 values, mostly too low; 29% in changes between like cases, with 4 of 4 the right way; mark met); 6% for their breathing modes (7 values, mostly too low; 48% in changes between like cases, with 5 of 5 the right way; mark met); 51% for a shear wall's width in WS₂ (Weston et al., arXiv:1911.12664, who don't define it; 1 value, too high; mark missed); 0.3% for hexagonal layers' lattice constants, against their bulk crystals' (11 values, mostly too high; 2.2% in changes between like cases, with 53 of 53 the right way; mark met); 1.6% for the distances between layers' middles, against their bulk crystals' (13 values, mostly too high; 3.4% in changes between like cases, with 67 of 67 the right way; mark met). The marks are our own, and were set beforehand.", "Barriers and binding energies weren't checked against measurements. In an early sample of these bilayers, the bridge's energy differs from the RPA's by 6% (40 cases, and 30% at worst) in r²SCAN+rVV10, and by 77% (40 cases, mostly above, and 124% at worst) in HSE06-D3(BJ). Neither the RPA nor HSE06-D3(BJ) has its own spacings, on which that energy depends steeply.", "The LDA has no long-range dispersion. Its binding energies in an early sample of bilayers differ from r²SCAN+rVV10's by 34% (144 cases, mostly below, and 50% at worst).", "In an early sample, Quantum ESPRESSO differs from VASP by 7% (47 cases, mostly below, and at worst −9.9 against +1.9 mV) in the step, and 11% (56 cases, mostly below, and 18% at worst) in the bridge's energy. Each such percentage is the sum of the differences' sizes over the sum of the values'. A later case can differ by more than the sample's worst.", "A Janus layer's own step differs between the codes through Quantum ESPRESSO's potentials, which were made for PBE. In one MoSSe layer its step is 11% under VASP's with PseudoDojo's and 5% over with SG15's, while harder potentials move VASP's by under 2%.", "Band edges and gaps weren't checked against measurements. These methods' gaps, HSE06's included, are usually under a free layer's quasiparticle gap."], "layers_from_the_bottom": [{"layer": "MoSe₂", "structure": "trigonal prismatic (H)", "r²SCAN+rVV10": {"own_lattice_constant_A": 3.302, "strain_percent": 0.0, "size_of_its_own_step_V": 0.0}}], "symmetry": "The two hollow stackings are each other's mirror images, with the same energy and opposite dipoles. So only the first is listed, and the bridge and the eclipsed stacking have no vertical dipole.", "lattice_constant_A": {"r²SCAN+rVV10": 3.302, "rev-vdW-DF2": 3.294, "optB86b-vdW": 3.291, "LDA": 3.244}, "stackings": {"first hollow": {"sites": "AbA BcB", "spacing_A": {"r²SCAN+rVV10": 3.127, "rev-vdW-DF2": 3.037, "optB86b-vdW": 3.047, "LDA": 2.929}, "potential's_step_mV": {"r²SCAN+rVV10": -62.3, "rev-vdW-DF2": -67.8, "optB86b-vdW": -65.5, "LDA": -84.4, "HSE06-D3(BJ)": -61.0}, "upward_force_left_on_the_upper_layer_eV_per_A_per_cell": {"HSE06-D3(BJ)": -0.176}, "electrons_moved_up_1e12_per_cm2": {"r²SCAN+rVV10": [1.97]}, "rise_of_the_mean_potential_at_the_atoms_between_the_layers_mV": {"r²SCAN+rVV10": -59.7, "rev-vdW-DF2": -64.4, "rev-vdW-DF2 with spin–orbit coupling": -64.4, "optB86b-vdW": -62.2, "LDA": -79.4, "HSE06": -58.7}, "shear_mode_of_rigid_layers_per_cm": {"r²SCAN+rVV10": 19.4, "rev-vdW-DF2": 20.9, "optB86b-vdW": 20.7, "LDA": 23.4}, "breathing_mode_of_rigid_layers_per_cm": {"r²SCAN+rVV10": 34.2, "rev-vdW-DF2": 35.3, "optB86b-vdW": 34.9, "LDA": 36.5}, "gap_eV": {"r²SCAN+rVV10": 1.246, "rev-vdW-DF2": 1.085, "rev-vdW-DF2 with spin–orbit coupling": 1.064, "optB86b-vdW": 1.108, "LDA": 1.002, "HSE06": 1.637}, "valence_and_conduction_edges_against_the_vacuum_above_eV": {"r²SCAN+rVV10": [-5.317, -4.071], "rev-vdW-DF2": [-5.294, -4.21], "rev-vdW-DF2 with spin–orbit coupling": [-5.281, -4.217], "optB86b-vdW": [-5.259, -4.151], "LDA": [-5.243, -4.241], "HSE06": [-5.517, -3.88]}, "their_places": {"r²SCAN+rVV10": ["Γ, with 47% and 53% on the layers from the bottom", "K, with 100% and 0% on the layers from the bottom"], "rev-vdW-DF2 with spin–orbit coupling": ["Γ, with 47% and 53% on the layers from the bottom", "0.56 of the way from Γ to K, with 60% and 40% on the layers from the bottom"], "HSE06": ["Γ, with 47% and 53% on the layers from the bottom", "K, with 100% and 0% on the layers from the bottom"]}, "splitting_of_the_top_two_filled_levels_at_K_meV": {"r²SCAN+rVV10": 68.0, "rev-vdW-DF2": 75.0, "rev-vdW-DF2 with spin–orbit coupling": 76.0, "optB86b-vdW": 73.0, "LDA": 96.0, "HSE06": 68.0}}, "bridge": {"sites": "midway between the hollows", "energy_over_the_first_hollow_meV_per_cell": {"r²SCAN+rVV10": 21.34, "LDA": 28.43, "HSE06-D3(BJ)": 36.95}, "spacing_A": {"r²SCAN+rVV10": 3.234, "LDA": 3.062}, "upward_force_left_on_the_upper_layer_eV_per_A_per_cell": {"HSE06-D3(BJ)": -0.162}}, "eclipsed": {"sites": "AbA AbA", "energy_over_the_first_hollow_meV_per_cell": {"r²SCAN+rVV10": 106.75, "optB86b-vdW": 110.32, "LDA": 115.66, "HSE06-D3(BJ)": 174.61}, "spacing_A": {"r²SCAN+rVV10": 3.714, "rev-vdW-DF2": 3.645, "optB86b-vdW": 3.649, "LDA": 3.626}, "upward_force_left_on_the_upper_layer_eV_per_A_per_cell": {"HSE06-D3(BJ)": -0.127}}}, "sliding_between_the_hollows": {"change_in_the_step_from_the_first_to_the_second_mV": {"r²SCAN+rVV10": 124.7, "rev-vdW-DF2": 135.7, "optB86b-vdW": 131.0, "LDA": 168.9, "HSE06-D3(BJ)": 122.0}, "half_the_change_in_polarisation_pC_per_m": {"r²SCAN+rVV10": 0.552, "rev-vdW-DF2": 0.601, "optB86b-vdW": 0.58, "LDA": 0.748, "HSE06-D3(BJ)": 0.54}, "methods_agree_on_that_change's_sign": "yes", "barrier_from_the_lower_hollow_meV_per_cell": {"r²SCAN+rVV10": 21.34, "LDA": 28.43}, "barrier_from_the_lower_hollow_meV_per_A2": {"r²SCAN+rVV10": 2.26, "LDA": 3.119}, "largest_shear_stress_out_of_the_lower_hollow_MPa": {"r²SCAN+rVV10": 597.0, "optB86b-vdW": 670.0, "LDA": 847.0}}, "lone_wall_between_opposite_domains": {"model": "These are worked out from each method's sliding curve and the layer's stiffness, by the continuum Frenkel–Kontorova model of two flat sheets that share the strain, and not from a cell with a wall in it. A shear wall runs along the slip, and a tensile one across it. The width is the slip over its steepest gradient.", "layer's_C11_and_C12_N_per_m": {"r²SCAN+rVV10": [121.0, 28.0], "rev-vdW-DF2": [115.6, 25.0], "optB86b-vdW": [116.4, 25.3], "LDA": [124.4, 26.0]}, "shear_wall's_energy_eV_per_nm": {"r²SCAN+rVV10": 1.03, "rev-vdW-DF2": 1.086, "optB86b-vdW": 1.075, "LDA": 1.23}, "shear_wall's_width_nm": {"r²SCAN+rVV10": 3.42, "rev-vdW-DF2": 3.14, "optB86b-vdW": 3.19, "LDA": 2.94}, "tensile_wall's_energy_eV_per_nm": {"r²SCAN+rVV10": 1.662, "rev-vdW-DF2": 1.735, "optB86b-vdW": 1.718, "LDA": 1.956}, "tensile_wall's_width_nm": {"r²SCAN+rVV10": 5.51, "rev-vdW-DF2": 5.02, "optB86b-vdW": 5.1, "LDA": 4.67}}, "r²SCAN+rVV10_along_the_long_diagonal": {"shift_from_the_eclipsed_stacking_A": [0.0, 0.953, 1.907, 2.383, 2.86], "energy_meV_per_cell": [106.75, 65.46, 0.0, 12.1, 21.34], "spacing_A": [3.714, 3.461, 3.127, 3.186, 3.234], "potential's_step_mV": [0.0, -11.3, -62.3, -40.4, 0.0]}, "r²SCAN+rVV10_structure_in_the_first_hollow": {"cell_A": [[2.8598, -1.6511, 0.0], [2.8598, 1.6511, 0.0], [0.0, 0.0, 24.0]], "fractional_positions": {"Se": "0.0000 0.0000 0.2967; 0.0000 0.0000 0.4349; 0.3333 0.3333 0.5652; 0.3333 0.3333 0.7033", "Mo": "0.3333 0.3333 0.3657; 0.6667 0.6667 0.6342"}}, "run_times": ["r²SCAN+rVV10 relaxation in VASP, 5 runs (3 to 6 atoms): 43 to 321 s each on 8 vCPUs (AMD EPYC).", "r²SCAN+rVV10 relaxation in VASP, 6 runs (3 to 6 atoms): 89 to 505 s each on 16 vCPUs (AMD EPYC, Intel Xeon).", "r²SCAN+rVV10 single point and bands in VASP (6 atoms): 92 s on 16 vCPUs (Intel Xeon).", "r²SCAN+rVV10 single points in VASP (6 atoms): 485 s on 8 vCPUs (Intel Xeon).", "rev-vdW-DF2 relaxation in VASP, 9 runs (3 to 6 atoms): 32 to 350 s each on 8 vCPUs (AMD EPYC, Intel Xeon).", "rev-vdW-DF2 single point and bands in VASP (6 atoms): 75 s on 8 vCPUs (AMD EPYC).", "rev-vdW-DF2 single point and bands with spin–orbit coupling in VASP (6 atoms): 244 s on 16 vCPUs (AMD EPYC).", "rev-vdW-DF2 single points in VASP (6 atoms): 167 s on 8 vCPUs (AMD EPYC).", "optB86b-vdW relaxation in VASP, 9 runs (3 to 6 atoms): 19 to 254 s each on 8 vCPUs (AMD EPYC, Intel Xeon).", "optB86b-vdW single point and bands in VASP (6 atoms): 81 s on 8 vCPUs (AMD EPYC).", "optB86b-vdW single points in VASP (6 atoms): 414 s on 8 vCPUs (AMD EPYC).", "LDA relaxation in VASP, 9 runs (3 to 6 atoms): 19 to 273 s each on 8 vCPUs (AMD EPYC).", "LDA single point and bands in VASP (6 atoms): 90 s on 8 vCPUs (AMD EPYC).", "LDA single points in VASP (6 atoms): 155 s on 8 vCPUs (Intel Xeon).", "HSE06-D3(BJ) single point in VASP, 3 runs (6 atoms): 542 to 941 s each on 32 vCPUs (AMD EPYC).", "r²SCAN+rVV10 single points with spin in VASP (6 atoms): 567 s on 8 vCPUs (AMD EPYC).", "r²SCAN+rVV10 single points of the layers, together and alone, in VASP (6 atoms): 183 s on 8 vCPUs (AMD EPYC)."]}